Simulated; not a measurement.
{"formula": "Co2Rh4GaAl", "space_group": "P4/mmm", "property": "optical response and colour of a metal", "method": {"name": "r²SCAN", "program": "dft", "known_error": "In our tests on 21 metals, its reflectance near 633 nm missed the measured one by 4 percentage points in the median, but by 19 to 28 in copper, TiN and AuAl₂, and in an earlier test by 38 in VN."}, "notes": ["The spectrum is that of independent particles, without local fields or spin–orbit coupling. The free electrons' damping isn't calculated, but taken as 0.1 eV. The transitions between bands are smeared by 0.1 eV, and their lifetimes, which would smooth peaks and dips, are left out.", "A reflectance is a flat surface's at normal incidence, and the colour is that of its mirror reflection in daylight. They and ε are means over polarisations. The film is free-standing and has that mean ε, and the sunlight is AM1.5G. The sphere is far smaller than the wavelength, and a value for a range is a mean over photon energy.", "These are the figures of the magnetic order that is given, and can change much with that order. The plasma energy and colour can be far off if the moments are false.", "The lowest plasmon is taken as the first energy at which ε₁ rises through zero with an ε₂ under 2, or under 5 if that zero is sharp. The strongest peak of energy loss can lie far higher. Over 8 eV ε₁ often grazes zero, so the plasmon can be many eV wide, and another zero could have counted. Its energy hasn't been tested against measurement.", "The remaining notes are on the crystal's structure and ground state.", "r²SCAN puts the magnetic metals Cr, Fe and Co too low in energy beside many of their compounds, so one that has been made can seem unstable, most of all where that element is among its competing phases.", "r²SCAN can give a metal moments that are too large, or that the real one lacks, and can choose the wrong order."], "structure": {"cell": {"a": 4.212, "c": 5.904}, "sites": [["Co", "1a", 0, 0, 0], ["Co", "1d", 0.5, 0.5, 0.5], ["Rh", "4i", 0, 0.5, 0.2475], ["Ga", "1b", 0, 0, 0.5], ["Al", "1c", 0.5, 0.5, 0]], "relaxed_in": "r²SCAN", "starting_structure": "a calculated one from the Open Quantum Materials Database"}, "values": {"unscreened_plasma_energy_of_free_electrons_eV": 4.15, "least_unscreened_plasma_energy_over_polarisations_eV": 4.06, "polarisation_of_plasmon_and_onset": "none, as they are those of the mean ε", "lowest_plasmon_eV": 19.31, "interband_onset_eV": null, "reflectance_percent": {"450 nm": 56, "550 nm": 56, "633 nm": 57, "650 nm": 57}, "permittivity_at_633_nm": {"ε1": 2.5, "ε2": 27}, "interband_ε2": {"0.5 eV": 14, "0.75 eV": 19, "1 eV": 27, "1.25 eV": 30, "1.5 eV": 34, "2 eV": 26, "3 eV": 18, "5 eV": 6.1}, "colour_CIELAB": {"L*": 80, "a*": 0, "b*": -1, "C*": 1}, "sunlight_absorbed_by_an_opaque_piece_percent": 43, "daylight_through_a_10_nm_film_percent": 17, "width_of_hyperbolic_range_eV": 0.0, "absorption_of_a_small_sphere_in_water_um2_per_um3": {"400 to 700 nm": 11, "700 to 1350 nm": 3.5}, "mean_interband_ε2_from_800_to_2500_nm": 26}, "ground_state": {"method": "r²SCAN", "program": "dft", "energy_above_hull_meV_per_atom": 20, "magnetic_order": "ferromagnetic"}, "notes_on_the_results": {"notes": ["The free electrons' plasma energy is 4.15 eV (4.2 across c and 4.1 along c). The mean ε₁ first rises through zero at 0.65 eV, but with an ε₂ of 22 that is too damped to count as a plasmon. The lowest zero that is sharp, or has little loss, is the plasmon at 19.31 eV.", "Up to 8 eV, the mean ε₂ of the transitions between bands has a local peak of 35 at 1.6 eV. It is already over 1 at 0.3 eV, the lowest energy that is looked at, so no onset is given. A clear window, in which it stays under 1 just above the plasmon, is looked for only where the plasmon lies under 5 eV.", "At 633 nm, depending on the polarisation, it reflects 58% across c and 55% along c, a contrast of 2 points by the unrounded values.", "The absorption of a small sphere of it in water has no strong, clear peak between 0.5 and 5 eV, but rises to 81 μm² per μm³ by 5 eV. The sphere's plasmon needs ε₁ near −3.5 and a small ε₂.", "From 6.17 eV to 6.37 eV, ε₁ is negative for one polarisation and positive for another, and that is the widest of several such stretches. But to count as hyperbolic it has to be larger in size than ε₂ in both, and no such range is 0.05 eV wide. Within that stretch it comes nearest at 6.33 eV, where ε is −0.34 + 5.8i across c and 0.34 + 5.9i along c."]}, "run_times": {"this_property": ["r²SCAN single point with independent-particle optics (8 atoms, 810 k-points, 405-point k-mesh for the optics, 128 bands, k·p interpolation between the k-points, spin-polarised): 2.1 min on 4 vCPUs (AMD EPYC)."]}}